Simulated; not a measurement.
{"formula": "MgCdSi2P4", "space_group": "I-4", "property": "surface energy and band edges", "of": {"face": "(1 0 1)", "terminations": ["half a plane of P, with Cd at 0.63 Å beneath it as cut", "half a plane of P, with Mg at 0.62 Å beneath it as cut"]}, "method": {"name": "r²SCAN on a slab, with HSE06 for the band edges that are marked so", "program": "dft", "known_error": "In our tests on ten faces, ionisation energies were on average 0.4 eV off in HSE06 and 0.8 in r²SCAN, and up to 1.1 and 1.7 too low (MgO), and seven faces' affinities 0.3 and 0.4 eV off on average, and up to 0.9 and 1.2; the surface energy is untested."}, "notes": ["The band edges are the crystal's own, and leave out the face's states in the gap, which either side may hold.", "The cut leaves half of one plane on each side, and a face that ends in a whole plane can have very different values.", "The cut breaks 4.5 Cd–P (2.57 Å), 4.5 Mg–P (2.54 Å) and 3.0 Si–P (2.25 Å) bonds per nm², for the two new faces together.", "The slab's two sides differ, so its energy and stress are their means, and any pair of numbers is in the order of the terminations.", "The slab is bare and stoichiometric. A learned potential (PET-OMat) chose its cut and starting positions, from which r²SCAN relaxed it, with its middle held. A reconstruction may have been missed.", "The remaining notes are on the crystal's structure and ground state.", "The gap in r²SCAN is typically 20 to 30% too narrow, by our tests."], "caution": "Some of these results are doubtful; see the notes after them.", "structure": {"cell": {"a": 5.702, "c": 10.355}, "sites": [["Mg", "2a", 0, 0, 0], ["Cd", "2c", 0, 0.5, 0.25], ["Si", "2b", 0, 0, 0.5], ["Si", "2d", 0, 0.5, 0.75], ["P", "8g", 0.2056, 0.253, 0.6231]], "relaxed_in": "r²SCAN", "starting_structure": "a calculated one from the Open Quantum Materials Database", "slab": {"atoms": 80, "thickness_A": 25.0, "surface_cell": {"a": 6.56, "b": 10.4, "gamma": 98.9}}}, "values": {"mean_surface_energy_J_per_m2": 0.99, "ionisation_energy_eV": [5.31, 5.13], "electron_affinity_eV": [3.58, 3.4], "ionisation_energy_hse06_eV": [5.51, 5.38], "electron_affinity_hse06_eV": [3.4, 3.27], "filled_surface_states_above_valence_top_eV": 0.26, "mean_tensile_surface_stress_averaged_over_directions_N_per_m": 2.4, "outer_atoms_move_out_from_slab_middle_A": [{"P": -0.39}, {"P": -0.39}]}, "ground_state": {"method": "r²SCAN", "program": "dft", "energy_above_hull_meV_per_atom": 0, "magnetic_order": "none"}, "notes_on_the_results": {"notes": ["Relaxing forms new P–P bonds of 2.29 Å.", "It moves Cd atoms by up to 1.8 Å, so the values are of a face that has rearranged, and may no longer end as it was cut.", "Another cut of this face gives 1.13 J/m², as the mean of its two sides."]}, "run_times": {"this_property": ["The learned potential PET-OMat, first guess at the structure, which DFT may not use (8 atoms): 11 s on 4 vCPUs (Intel Xeon).", "The learned potential PET-OMat, screening and relaxations of candidate slabs, 3 runs (at most 128 atoms): from 91 s (1 face) to 5.0 min (14 faces) on 16 vCPUs (AMD EPYC), summing to 8.0 min.", "r²SCAN single point, 28 runs: from 13 s (32 atoms, 16 k-points, cell with vacuum) to 5.2 min (80 atoms, 54 k-points, cell with vacuum) on 16 vCPUs, summing to 29 min.", "r²SCAN single point, 6 runs: from 7 s (8 atoms, 96 k-points) to 30 s (24 atoms, 4 k-points, cell with vacuum) on 4 vCPUs, summing to 1.9 min.", "r²SCAN single point (48 atoms, 8 k-points, cell with vacuum): 4 s on one H100 GPU.", "r²SCAN relaxation in a fixed cell (24 atoms, 9 k-points, cell with vacuum, 5 steps): 62 s on 4 vCPUs (Intel Xeon Platinum 8375C).", "r²SCAN relaxation in a fixed cell, 10 runs (cell with vacuum): from 32 s (48 atoms, 6 k-points, 6 steps) to 6.7 min (80 atoms, 24 k-points, 12 steps) on 16 vCPUs (AMD EPYC), summing to 15 min.", "r²SCAN single point with band energies, 4 runs (cell with vacuum): from 55 s (40 atoms, 16 k-points, bands at 20 k-points) to 2.3 min (64 atoms, 15 k-points, bands at 22 k-points) on 16 vCPUs (AMD EPYC), summing to 6.5 min.", "r²SCAN single point with band energies (8 atoms, 4×4×4 k-mesh, bands at 1 k-point): 8 s on 4 vCPUs (AMD EPYC).", "HSE06 single point with band energies (8 atoms, 4×4×4 k-mesh, bands at 2 k-points): 12 s on 16 vCPUs (AMD EPYC).", "HSE06 single point, 5 runs (cell with vacuum): from 96 s (24 atoms, 4 k-points) to 51 min (48 atoms, 8 k-points) on 16 vCPUs (AMD EPYC), summing to 89 min.", "Together these used 40 vCPU-hours and 4 s of an H100.", "These runs were for 7 cuts of its faces together."]}}